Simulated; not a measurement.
{"formula": "PdAu2Bi4", "space_group": "R-3m", "property": "Mössbauer parameters", "of": {"nucleus": "197Au"}, "method": {"name": "r²SCAN+rVV10", "program": "dft", "known_error": "Those of linear gold(I) were 11 to 38% too small, and those of square-planar gold(III) up to 1.9 mm/s off, most of all where the measured one is near zero."}, "notes": ["Spin–orbit coupling is left out, which can move the gradients at and beside Au and Bi. In our tests it moved some heavy elements' by next to nothing, and Bi's in Bi₂Se₃ by over half."], "structure": {"cell": {"a": 4.615, "c": 29.21}, "sites": [["Pd", "3a", 0, 0, 0], ["Au", "6c", 0, 0, 0.0945], ["Bi", "6c", 0, 0, 0.2019], ["Bi", "6c", 0, 0, 0.3748]], "relaxed_in": "r²SCAN+rVV10", "starting_structure": "a calculated one from the Alexandria database"}, "values": {"sites": {"Au": {"isomer_shift_mm_per_s": null, "quadrupole_splitting_mm_per_s": -0.38, "Vzz_1e21_V_per_m2": -3.63, "asymmetry": 0, "Vzz_axis": "along c (towards a neighbouring Pd)"}}}, "ground_state": {"method": "r²SCAN+rVV10", "program": "dft", "energy_above_hull_meV_per_atom": 51, "magnetic_order": "none"}, "notes_on_the_results": {"notes": ["The parameters are for atoms at rest. Velocities are for the γ ray of 77.3 keV. The splitting has the sign of eQVzz, for the ground level's tabulated quadrupole moment Q of +547 mb (Stone, IAEA, INDC(NDS)-0833, 2021).", "At Au the isomer shift comes out as +2.19 mm/s.", "At Au, a coarser mesh of k-points changes the quadrupole splitting by 0.03 mm/s.", "By Löwdin's projections in the DFT code, Au's d orbitals hold 9.66 electrons, and dxy + dx²−y² − (dxz + dyz)/2 − dz² is −0.01, with z along the axis of Vzz. These counts move charge from anions to cations, so they compare only between sites with like neighbours, and to about 0.03 electron. A positive imbalance makes Vzz more positive, but uneven p orbitals, which aren't counted, often outweigh it.", "The isomer shift is against a source in Pt, from the density at the nucleus by a straight line that is fitted to the measured shifts of 12 sites. It misses those by nearly a fifth of their range, so the shift isn't given as a value.", "The remaining notes are on the crystal's structure and ground state.", "Another structure of this formula, one from Alexandria in space group C2/m, lies 37 meV per atom below the crystal."]}, "run_times": {"this_property": ["r²SCAN+rVV10 single point with electric field gradients (7 atoms, 2,700 k-points): 96 s on 4 vCPUs (Intel Xeon).", "r²SCAN+rVV10 single point with electric field gradients on a coarser k-mesh as a check (7 atoms, 1,323 k-points): 27 s on 4 vCPUs (Intel Xeon).", "r²SCAN+rVV10 single point (7 atoms, 578 k-points): 40 s on 4 vCPUs (Intel Xeon).", "Together these used 11 vCPU-minutes."]}}